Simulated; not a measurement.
{"conductor": "Ir (fcc)", "boundary": "Σ13 (320)[001] symmetric tilt boundary", "disorientation_deg": 22.6, "series": ["The resistance of grain boundaries in Ir (fcc): symmetric tilt about [001]", "The resistance of the Σ13 (320)[001] symmetric tilt boundary in cubic conductors"], "method": "Landauer transmission at zero bias between two semi-infinite perfect crystals, from plane-wave PAW DFT in our DFT code, in r²SCAN, PBEsol, LAK (the meta-GGA of Lebeda, Aschebrock and Kümmel) and PBEsol+SOC (with spin–orbit coupling), all on one structure. The junction's potential comes from a slab of 92 atoms, with about 15 Å or more of each crystal, k-points that span 38 Å or more, a Gaussian smearing of 0.1 eV and no search for lower electronic states. The program then solved that slab again with Fermi–Dirac occupations at 300 K, on k-points that it chose for an error of 1% in the resistance (115 inequivalent ones in r²SCAN, where the table of runs counts the first run's). Each crystal's potential comes from a bulk run of its own. The plane waves fade out smoothly around 570 eV in r²SCAN, 330 eV in PBEsol, 570 eV in LAK and 330 eV in PBEsol+SOC. The conductance per area, G, is averaged over the electrons' energies at 300 K, with the atoms at rest, and is summed over 418 inequivalent k-points in r²SCAN, which the program refined. With G₁ and G₂ the perfect crystals' ballistic conductances, the specific resistance is 1/G − (1/G₁ + 1/G₂)/2, a formula that takes the arriving electrons' directions to be randomised. 1 fΩ m² is 10⁻¹⁵ Ω m².", "structure_found_by": "The clean boundary is flat, ordered and at 0 K. 1,411 trials on interatomic potentials, ranked by the learned potential PET-MAD, proposed its forms. r²SCAN relaxed the best in a periodic bicrystal, whose boundaries are about 13 Å apart, and this is the lowest that ended soundly, or the simplest that ties with it. It was then set between two perfect crystals at r²SCAN's lattice, which were held at the offset of that bicrystal's grains, and r²SCAN relaxed the 20 Å between them again, in a slab with about 7 Å or more of each.", "tests": "On 15 ordered grain boundaries in 11 conductors, 25 Å of each crystal in the slab changed the resistance by at most 0.5%. Relaxing a region about 10 Å thicker around each of those boundaries changed its resistance by at most 2%. As a second code, SIESTA with TBtrans repeated 200 of our smaller ordered boundaries in PBEsol, on the same structures and by the same formula. Of those, 95 had a guest, and 183 were drawn at random. It gave no result on 2 more. Our DFT code's whole resistance differed from SIESTA's by a median 1.3%, and by at most 20%.", "lab_check": "This method missed its lab check. As a share of what measured polycrystals show for each boundary crossed, which is itself uncertain by up to twofold, the median resistance of clean coincidence boundaries was about 90% in Al, 20% in Cu and 20% in Ni. Against less certain measurements it was about 50% in Au and 80% in Mo. Aluminium's coherent twin resisted 9 times as much as in its one measurement, in each of two programs. Earlier studies by this method missed too, as real boundaries in bulk metals resisted more than the calculated ones.", "results": {"r²SCAN": {"specific_resistance_fOhm_m2": 0.336, "conductance_per_fOhm_m2": 1.21, "perfect_crystal's_ballistic_conductance_per_fOhm_m2": 2.04, "percent_of_channels_reflected": 40.7, "program's_estimate_of_the_k_sum's_error_in_the_conductance_percent": 0.8}, "PBEsol": {"specific_resistance_fOhm_m2": 0.339, "conductance_per_fOhm_m2": 1.212, "perfect_crystal's_ballistic_conductance_per_fOhm_m2": 2.06, "percent_of_channels_reflected": 41.1, "program's_estimate_of_the_k_sum's_error_in_the_conductance_percent": 0.7}, "LAK": {"specific_resistance_fOhm_m2": 0.349, "conductance_per_fOhm_m2": 1.182, "perfect_crystal's_ballistic_conductance_per_fOhm_m2": 2.01, "percent_of_channels_reflected": 41.2, "program's_estimate_of_the_k_sum's_error_in_the_conductance_percent": 0.8}, "PBEsol+SOC": {"specific_resistance_fOhm_m2": 0.393, "conductance_per_fOhm_m2": 1.103, "perfect_crystal's_ballistic_conductance_per_fOhm_m2": 1.95, "percent_of_channels_reflected": 43.4, "program's_estimate_of_the_k_sum's_error_in_the_conductance_percent": 0.9}}, "range_across_methods_as_percent_of_their_mean": 16.0, "resistivity_that_one_such_boundary_across_a_line_every_10_nm_would_add_uOhm_cm": {"r²SCAN": 3.36, "PBEsol": 3.39, "LAK": 3.49, "PBEsol+SOC": 3.93}, "copper_calculated_likewise": {"boundary": "Σ13 (320)[001] symmetric tilt boundary", "specific_resistance_fOhm_m2": {"r²SCAN": 0.118, "PBEsol": 0.116, "LAK": 0.121}, "this_boundary's_over_that": {"r²SCAN": 2.8, "PBEsol": 2.9, "LAK": 2.9}}, "the_boundary": {"about": "In r²SCAN, for the clean boundary in the periodic bicrystal. A bond joins atoms within 3.28 Å. An atom is disturbed if its neighbours lie, as a root mean square, over a tenth of the shortest bond from their places in either grain.", "lattice_constants_A": [3.845, 3.845, 3.845], "energy_J_m2": 1.956, "excess_volume_A3_per_A2": 0.36, "repeat's_area_A2": 26.7, "the_boundary's_plane_is": "a mirror", "disturbed_atoms_per_nm2": 22.5, "net_bonds_missing_per_nm2": 11.3, "shortest_distances_A": {"bicrystal": {"Ir–Ir": 2.4}, "bulk": {"Ir–Ir": 2.72}}}, "its_electrons": {"method": "r²SCAN", "percent_reflected_at_0.15_eV_below_the_Fermi_level_at_it_and_0.15_eV_above": [42, 41, 40], "least_and_most_Bader_charge_e": {"between_the_crystals": {"Ir": [-0.02, 0.03]}, "in_the_lower_crystal": {"Ir": 0.0}}}, "structure": {"repeat_in_the_plane_A": [[3.845, 0.0, 0.0], [-1.9225, 6.9316, 0.0]], "lower_crystal": {"fills_the_heights_below_A": 3.381, "vectors_A": [[-3.845, 0.0, 0.0], [-1.9225, -6.9316, 0.0], [0.0, 2.666, 0.5332]], "atoms_A": [["Ir", 2.884, 2.133, 6.313]]}, "atoms_between_A": [["Ir", 2.884, 2.665, 3.65], ["Ir", -0.961, 5.336, 4.172], ["Ir", 0.961, 1.062, 4.726], ["Ir", 0.961, 3.731, 5.239], ["Ir", 0.961, 6.397, 5.784], ["Ir", 2.884, 2.135, 6.315], ["Ir", -0.961, 4.802, 6.815], ["Ir", 0.961, 0.529, 7.395], ["Ir", 0.961, 3.205, 7.903], ["Ir", 0.961, 5.873, 8.455], ["Ir", 2.884, 1.595, 8.992], ["Ir", -0.961, 4.298, 9.462], ["Ir", 0.961, 0.001, 10.069], ["Ir", 0.961, 2.648, 10.541], ["Ir", 0.961, 5.368, 11.17], ["Ir", 2.884, 1.001, 11.739], ["Ir", -0.961, 3.727, 11.959], ["Ir", -0.961, 6.317, 13.16], ["Ir", 0.961, 2.219, 13.16], ["Ir", -0.961, 3.727, 14.36], ["Ir", 2.884, 1.001, 14.58], ["Ir", 0.961, 5.368, 15.15], ["Ir", 0.961, 2.648, 15.779], ["Ir", 0.961, 0.001, 16.251], ["Ir", -0.961, 4.298, 16.858], ["Ir", 2.884, 1.595, 17.328], ["Ir", 0.961, 5.873, 17.865], ["Ir", 0.961, 3.205, 18.417], ["Ir", 0.961, 0.529, 18.925], ["Ir", -0.961, 4.802, 19.505], ["Ir", 2.884, 2.135, 20.005], ["Ir", 0.961, 6.397, 20.536], ["Ir", 0.961, 3.731, 21.08], ["Ir", 0.961, 1.062, 21.594], ["Ir", -0.961, 5.336, 22.148], ["Ir", 2.884, 2.665, 22.67]], "upper_crystal": {"fills_the_heights_above_A": 22.939, "vectors_A": [[3.845, 0.0, 0.0], [1.9225, 6.9316, 0.0], [0.0, -2.666, 0.5332]], "atoms_A": [["Ir", -0.961, 4.799, 19.473]]}}, "run_times": ["r²SCAN relaxation between two leads, in our DFT code (62 atoms): 14 s on one H200.", "r²SCAN transmission in our DFT code (92 atoms): 194 s on one H200.", "PBEsol transmission in our DFT code (92 atoms): 120 s on one H200.", "LAK transmission in our DFT code (92 atoms): 202 s on one H200.", "PBEsol+SOC transmission in our DFT code (92 atoms): 525 s on one H200."]}